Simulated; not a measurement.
{"step": "CH3C(CH2)(CH3)NH2* → CH3C(CH)(CH3)NH2* + H*", "face": "Cu(111)", "about": "Part of a network of reactions for the thermal atomic layer deposition of Cu on itself. The slab was cut from the crystal at rev-vdW-DF2's lattice (a = 3.608 Å), and is 6.2 Å thick, with its lowest 50% of atoms held. In rev-vdW-DF2's tests of this slab with Cl, CO and an adatom, a finer k-mesh than the energies' moved an energy of adsorption by up to 0.02 eV (1.4%), a wider cell (where the site was the same) by 0.03 eV (2.2%), and more held layers by 0.04 eV (3.0%), where the percentages are of those energies' mean size.", "method": "Plane-wave PAW DFT in our DFT code. rev-vdW-DF2 made the structures and vibrations, from starts that learned potentials proposed, and r²SCAN+rVV10, optB88-vdW and RPBE are single points on those structures. optB88-vdW is close kin to rev-vdW-DF2, so their agreement shows little, and RPBE has no dispersion, so it binds large fragments too weakly. A star marks what is adsorbed. Each fragment is alone in its cell on a clean face, where a film that grows is crowded and rough. Energies are electronic, with no zero-point energy unless they say so. The slab is Cu64, with its lowest 32 atoms held, in a cell of 0.90 nm² by 25 Å, with a dipole correction. Its k-mesh is 2×2 shifted for structures and 4×4 shifted for energies, which are extrapolated from a Gaussian smearing of 0.2 eV. Each energy had a search for lower electronic states. rev-vdW-DF2's also tested for a magnet, and the other methods have spin only where it found one. Wavenumbers are with the slab held still, so by the reduced mass the stretch of a bond to one of its atoms is too low, by up to about half where that atom is much the lighter. Reactants and products are each at their lowest found, and apart, from runs that aren't among those timed here. Atoms count as bonded within 1.22 times the sum of their covalent radii plus 0.1 Å, and hollows of different stacking aren't told apart.", "search": "The learned potential PET-MAD began 18 scans and 40 guesses with the bonds half made, and refined the lowest, which it also tried at 24 other places. Another learned potential climbed from 32 copies of the lowest tops. DFT tried 1 of the lowest paths, and a lower one may exist. Moves between sites and conformers are taken to be faster than the step. One calculator jumped between all these structures, which is the likely cause of any warning on its trajectory's energy.", "known_errors": ["Against 15 barriers of small molecules on Ru, Rh, Ir and NiAl, derived from measurements (three are those of functionals that match molecular beams, one of them RPBE), the mean absolute error was 0.41 eV (46% of the mean size) in rev-vdW-DF2, 0.50 (55%) in r²SCAN+rVV10, 0.35 (39%) in optB88-vdW and 0.16 (18%) in RPBE. On average rev-vdW-DF2 put the 7 from the gas 0.56 eV (77%) too low, the 5 splittings on the surface 0.29 eV (31%) too low and the 3 recombinations 0.28 eV (22%) too high. In rev-vdW-DF2, 29 differences between them of over 0.2 eV (0.87 on average) were 58% off, and 86% had the right sign. So rev-vdW-DF2 missed our pass mark (0.2 eV and 25%, with differences under 50% off and 85% right in sign). RPBE met it. Trends between faces are barely tested. No measured case had a halogen, a precursor or a large ligand, or was on Mo or a silicide.", "A random 162 steps were searched again on PET-MAD alone, about three times as hard and from another seed. In rev-vdW-DF2 its top was over 0.1 eV lower (about 14% of a typical barrier) in 24, and that much higher in 11. Only 10 of the lower ones were converged saddles that lead to the products, and those were at most 0.5 eV lower.", "As a test of the program alone, VASP made r²SCAN+rVV10 single points on the same structures for 1099 steps of smaller fragments without spin. Its barriers differed from our DFT code's by a mean 0.004 eV (0.6% of their mean size), and by at most 0.03."], "outcome": "The top is a saddle that was converged on DFT's forces, with a negative curvature along its mode. DFT relaxations from its two sides gave the structures before and after it. Those could stop at 0.05 eV/Å, so either may be a shelf and no true minimum.", "top_above_the_reactants_eV": {"rev-vdW-DF2": 1.15, "r²SCAN+rVV10": 1.08, "optB88-vdW": 1.25, "RPBE": 1.31, "range": "0.23 eV, 19% of their mean size (0.17 eV without RPBE)"}, "reaction_energy_eV": {"rev-vdW-DF2": 0.62, "r²SCAN+rVV10": 0.46, "optB88-vdW": 0.71, "RPBE": 0.77, "range": "0.31 eV, 48% of their mean size (0.25 eV without RPBE)", "signs": "agree"}, "rates": {"about": "By transition-state theory, at kT/h over the highest in free energy of the top and the two sides, with no tunnelling, diffusion or count of equivalent paths. Where two fragments meet, a constant is per site, and is to be multiplied by both coverages. The adsorbate's atoms vibrate harmonically on a rigid slab, with imaginary modes and those under 50 cm⁻¹ raised to that, which understates the entropy of what is loosely bound.", "°C": [200, 300, 400], "forward": {"rev-vdW-DF2_zero_point_change_to_the_top_eV": -0.16, "rev-vdW-DF2_prefactor_over_the_top_at_300_°C_per_s": "4.5e+12", "log10_rate_constant_per_s": {"rev-vdW-DF2": [2.1, 4.0, 5.4], "r²SCAN+rVV10": [2.8, 4.6, 5.9], "optB88-vdW": [1.1, 3.1, 4.6], "RPBE": [0.4, 2.6, 4.1], "range": [2.4, 2.0, 1.8], "range_without_RPBE": [1.7, 1.5, 1.3]}}, "backward": {"rev-vdW-DF2_zero_point_change_to_the_top_eV": -0.02, "rev-vdW-DF2_prefactor_over_the_top_at_300_°C_per_s": "9.1e+12", "log10_rate_constant_per_s": {"rev-vdW-DF2": [7.5, 8.5, 9.2], "r²SCAN+rVV10": [6.5, 7.7, 8.5], "optB88-vdW": [7.4, 8.4, 9.1], "RPBE": [7.4, 8.4, 9.1], "range": [1.0, 0.8, 0.7], "range_without_RPBE": [1.0, 0.8, 0.7]}}}, "in_rev-vdW-DF2": {"apart": {"CH3C(CH2)(CH3)NH2*": "C to 1 Cu; N to 1 Cu", "CH3C(CH)(CH3)NH2*": "C to 3 Cu; N to 1 Cu", "H*": "H to 3 Cu"}, "along_the_path": {"before": {"eV_against_the_top_on_the_structures_mesh": -1.2, "parting_C1–H3_Å": 1.1, "bonded": "C to 1 Cu; N to 1 Cu"}, "top": {"eV_against_the_top_on_the_structures_mesh": 0.0, "parting_C1–H3_Å": 1.83, "bonded": "C to 2 Cu; H to 1 Cu; N to 1 Cu"}, "after": {"eV_against_the_top_on_the_structures_mesh": -0.38, "parting_C1–H3_Å": 2.89, "bonded": "C to 2 Cu; H to 3 Cu; N to 1 Cu"}}, "at_the_top": {"bonds_to_the_slab_Å": {"C1–Cu(s)": [2.01, 2.05], "H3–Cu(s)": [1.59], "N13–Cu(s)": [2.08]}, "own_bonds_Å": {"C1–C4": 1.53, "C4–C5": 1.54, "C4–C9": 1.54, "C4–N13": 1.5}, "bader_charge_e": -0.36, "bader_charges_e": {"C1": -0.36, "C4": 0.32, "C5": 0.02, "C9": 0.01, "N13": -0.98}, "work_function_eV": {"clean": 5.02, "with_it": 3.79}, "d_band_centre_of_the_bonded_atoms_when_clean_eV": -2.44, "largest_move_of_a_slab_atom_Å": 0.12, "wavenumbers_cm-1": "811i 58 77 86 168 205 253 261 302 352 386 389 487 513 541 573 748 863 883 911 923 980 1006 1032 1116 1175 1228 1254 1339 1361 1424 1430 1441 1450 1462 1571 2918 2928 2931 2984 3000 3015 3020 3326 3404", "structure_Å": "C1 0.00 0.00 1.64; H2 0.81 0.57 2.13; H3 1.45 -1.02 1.21; C4 -0.86 -0.62 2.74; C5 -1.14 0.46 3.80; H6 -1.64 1.33 3.33; H7 -0.21 0.81 4.26; H8 -1.79 0.06 4.59; C9 -0.16 -1.83 3.39; H10 -0.74 -2.19 4.26; H11 -0.05 -2.65 2.67; H12 0.84 -1.54 3.74; N13 -2.16 -1.10 2.17; H14 -2.90 -0.41 2.35; H15 -2.47 -1.97 2.63; Cu(s) 0.38 -1.25 0.06; Cu(s) -0.87 0.98 0.12; Cu(s) -2.22 -1.30 0.10"}}, "run_times": ["a search for a fragment's poses with the learned potential PET-MAD (79 atoms): 500 s on 16 vCPUs (AMD EPYC).", "a search for a step's saddles with the learned potential PET-MAD (79 atoms): 1,049 s on 16 vCPUs (AMD EPYC).", "rev-vdW-DF2 search for a saddle and its ends in our DFT code, with the learned potential PET-MAD choosing the steps (79 atoms): 509 s on 16 vCPUs (Intel Xeon).", "rev-vdW-DF2 relaxation of a slab in our DFT code (64 atoms): 33 s on 16 vCPUs (AMD EPYC).", "rev-vdW-DF2 single point on a slab in our DFT code, with a search for lower electronic states, 3 runs (64 to 79 atoms): 22 to 925 s each on 16 vCPUs (AMD EPYC, Intel Xeon).", "r²SCAN+rVV10 single point on a slab in our DFT code, with a search for lower electronic states, 2 runs (64 to 79 atoms): 210 to 727 s each on 16 vCPUs (AMD EPYC, Intel Xeon).", "optB88-vdW single point on a slab in our DFT code, with a search for lower electronic states, 2 runs (64 to 79 atoms): 73 to 245 s each on 16 vCPUs (Intel Xeon).", "RPBE single point on a slab in our DFT code, with a search for lower electronic states, 2 runs (64 to 79 atoms): 50 to 111 s each on 16 vCPUs (AMD EPYC, Intel Xeon).", "searches for saddles and their ends with a learned potential, and not DFT (79 atoms): 26 s on one shared H100.", "rev-vdW-DF2 force constants of an adsorbate by finite differences in our DFT code, 3 runs (79 atoms): 419 to 468 s each on 16 vCPUs (AMD EPYC)."]}